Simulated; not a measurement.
{"fragment": "N2", "formula": "N2", "covered_by": "NH*, 10 in the cell, or 9.4 a nm²", "face": "Rh(211)", "about": "Part of a network of reactions for the thermal atomic layer deposition of Rh on itself. The slab was cut from the crystal at rev-vdW-DF2's lattice (a = 3.811 Å), and is 8.4 Å thick, with its lowest 50% of atoms held. It has (111) terraces three atoms wide, between (100) steps. In rev-vdW-DF2's tests of this slab with Cl, CO and an adatom, a finer k-mesh than the energies' moved an energy of adsorption by up to 0.02 eV (1.3%), a wider cell (where the site was the same) by 0.006 eV (0.4%), and more held layers by 0.03 eV (1.7%), where the percentages are of those energies' mean size. The clean slab has no moment in rev-vdW-DF2, but r²SCAN+rVV10 has a magnetic state that is 2 meV an atom lower, which isn't used.", "method": "Plane-wave PAW DFT in our DFT code. rev-vdW-DF2 made the structures and vibrations, from starts that learned potentials proposed, and r²SCAN+rVV10, optB88-vdW and RPBE are single points on those structures. optB88-vdW is close kin to rev-vdW-DF2, so their agreement shows little. RPBE has no dispersion, so it binds large fragments too weakly, to the slab and to each other. A star marks what is adsorbed. Energies are electronic, with no zero-point energy unless they say so. PET-MAD ran with D3 dispersion. The slab is Rh72, with its lowest 36 atoms held, in a cell of 1.07 nm² by 25 Å, with a dipole correction. Its k-mesh is 2×2 shifted for structures and 3×3 for energies, which are extrapolated from a Gaussian smearing of 0.2 eV. Each energy had a search for lower electronic states. rev-vdW-DF2's also tested for a magnet, and the other methods have spin only where it found one. In a bond or a structure the slab's atoms are marked (s) and the layer's (l), and z is from the slab's highest atom under the layer alone. Atoms count as bonded within 1.22 times the sum of their covalent radii plus 0.1 Å, and hollows of different stacking aren't told apart. Wavenumbers are with the slab held still, so by the reduced mass the stretch of a bond to one of its atoms is too low, by up to about half where that atom is much the lighter. The layer is held still too, so the stretch of a heavy atom's bond to one of its light atoms can be several times too low. The layer's copies are spectators, and whatever the equation names is added to them. Every structure has that same count, which stay whole on the slab but are arranged anew, and its energy is taken against the layer alone, as its own search arranged it, which needn't be the lowest way. What is added can squeeze the spectators into the rest of a small cell, which can cost more than on a wide face at this coverage. Only a metal atom that is added, bare or in a complex, may bond to spectators, and not if one of its ligands is their like. Any other bond to one counts as another species, and so as another step. Whether such a layer would form, or last at a process's temperature, isn't tested here.", "the_layer_alone_in_rev-vdW-DF2": {"copies_by_their_bonds": {"N to 3 Rh": 6, "N to 4 Rh": 2, "N to 2 Rh": 2}}, "known_errors": ["Against 9 binding energies of H, O and small molecules on Ru, Rh and Ir, derived from measurements, the mean absolute error was 0.33 eV (29% of the mean size) in rev-vdW-DF2, 0.49 (43%) in r²SCAN+rVV10, 0.33 (29%) in optB88-vdW and 0.29 (25%) in RPBE. In rev-vdW-DF2, all of them were too strong. RPBE's error is mostly that of NH₃ and two alkanes, which it binds too weakly or not at all. In rev-vdW-DF2, 7 differences between them of over 0.2 eV (0.61 on average) were 25% off, and 100% had the right sign. So rev-vdW-DF2 missed our pass mark (0.2 eV and 25%, with differences under 50% off and 85% right in sign). Trends between faces are barely tested. No measured case had a halogen, a precursor or a large ligand, or was on Mo or a compound.", "That check is of clean faces. Among spectators only two values were checked, water's binding among O on Ru and CO's barrier to burning among O on Rh (with 0.44 of a layer, against the measured 0.5), and the mean absolute error was 0.18 eV (20% of the mean size) in rev-vdW-DF2, 0.33 (37%) in r²SCAN+rVV10, 0.18 (21%) in optB88-vdW and 0.27 (30%) in RPBE. These are too few for a pass.", "A lower arrangement may exist. A fragment that is no step's reactant has seldom had such a start.", "Of 161 random states and tops on covered faces, a search twice as long from another seed found one lower by over 0.1 eV for 29 (18%), by 1.12 eV at most, and only a higher one for 25. It found one for 1 of the 2 that had none.", "In 14 random cases with no spin in the narrower cells, VASP's r²SCAN+rVV10 gave the saddles' heights over their two ends within 0.008 eV of this program's on average (1.0% of their mean size), and 0.04 eV at worst."], "search": "The learned potential PET-MAD relaxed 68 starts, and then 32 changes to the lowest. Some were set aside, as two spectators came within bonding distance (3 starts). Another learned potential relaxed the lowest again. DFT relaxed 5 of the proposed structures.", "reaction": "N2(g) → N2*", "its_energy_eV": {"covered": {"rev-vdW-DF2": -0.27, "r²SCAN+rVV10": -0.35, "optB88-vdW": -0.31, "RPBE": 0.12, "range": "0.47 eV, 179% of their mean size (0.08 eV without RPBE)", "signs": "differ, but only by RPBE's"}, "clean": {"rev-vdW-DF2": -0.83, "r²SCAN+rVV10": -0.94, "optB88-vdW": -0.82, "RPBE": -0.47}}, "rise_from_the_clean_face_eV": {"rev-vdW-DF2": 0.56, "r²SCAN+rVV10": 0.58, "optB88-vdW": 0.5, "RPBE": 0.59, "range": "0.09 eV, 16% of their mean size (0.08 eV without RPBE)", "signs": "agree"}, "in_rev-vdW-DF2": {"bonded": "N to 1 Rh", "bonded_on_the_clean_face": "N to 1 Rh", "bonds_to_the_slab_Å": {"N1–Rh(s)": [1.94]}, "own_bonds_Å": {"N1–N2": 1.12}, "bader_charge_e": -0.24, "bader_charges_e": {"N1": -0.23, "N2": -0.02}, "work_function_eV": {"the_layer_alone": 3.76, "with_it": 3.91}, "wavenumbers_cm-1": "44 71 287 325 342 2117", "to_the_nearest_spectators_Å": ["N1–N(l) 2.87", "N1–N(l) 3.04", "N1–H(l) 3.04"], "structure_Å": "N1 0.00 0.00 1.82; N2 0.50 0.26 2.79; Rh(s) -0.90 -0.26 0.13; N(l) -1.04 1.81 -0.14; N(l) -2.04 -1.85 0.53; H(l) 2.90 0.01 0.90"}, "run_times": ["a search for a fragment's layers with the learned potential PET-MAD (120 atoms): 2,578 s on 16 vCPUs (AMD EPYC).", "anneals by molecular dynamics, and relaxations with a learned potential, and not DFT (92 atoms): 80 s on one shared H100.", "relaxations with a learned potential, and not DFT, 2 runs (92 to 94 atoms): 1 s each on one shared H100.", "rev-vdW-DF2 relaxation of a slab in our DFT code, 10 runs (92 to 94 atoms): 95 to 274 s each on 16 vCPUs (AMD EPYC, Intel Xeon).", "rev-vdW-DF2 single point on a slab in our DFT code, with a search for lower electronic states, 3 runs (92 to 94 atoms): 44 to 533 s each on 16 vCPUs (AMD EPYC).", "a search for a fragment's poses with the learned potential PET-MAD (74 atoms): 114 s on 16 vCPUs (AMD EPYC).", "a search for a fragment's poses among spectators with the learned potential PET-MAD (94 atoms): 272 s on 16 vCPUs (Intel Xeon).", "r²SCAN+rVV10 single point on a slab in our DFT code, with a search for lower electronic states, 2 runs (92 to 94 atoms): 275 to 384 s each on 16 vCPUs (AMD EPYC).", "optB88-vdW single point on a slab in our DFT code, with a search for lower electronic states, 2 runs (92 to 94 atoms): 64 to 213 s each on 16 vCPUs (AMD EPYC).", "RPBE single point on a slab in our DFT code, with a search for lower electronic states, 2 runs (92 to 94 atoms): 82 to 125 s each on 16 vCPUs (AMD EPYC, Intel Xeon).", "rev-vdW-DF2 force constants of an adsorbate by finite differences in our DFT code (94 atoms): 280 s on 16 vCPUs (AMD EPYC)."]}